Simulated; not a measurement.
{"formula": "CaIr2ZnSi", "space_group": "P4/nmm", "property": "electric field gradients and quadrupole couplings", "method": {"name": "r²SCAN", "program": "dft", "known_error": "These runs use's own PAW data, which differ from the ground state's."}, "notes": ["The gradients are for atoms at rest. Vzz is the tensor's principal value of largest size. A coupling is the size of eQVzz/h, for the isotope's tabulated quadrupole moment Q (Stone, IAEA, INDC(NDS)-0833, 2021). A site's number counts its element's sites in the structure's order.", "Spin–orbit coupling is left out, which can move the gradients at and beside Ir. In our tests it moved some heavy elements' by next to nothing, and Bi's in Bi₂Se₃ by over half."], "caution": "Some of these results are doubtful; see the notes after them.", "structure": {"origin_choice": 2, "cell": {"a": 4.101, "c": 10.149}, "sites": [["Ca", "2c", 0.25, 0.25, 0.2533], ["Ir", "2a", 0.75, 0.25, 0], ["Ir", "2c", 0.25, 0.25, 0.6498], ["Zn", "2b", 0.75, 0.25, 0.5], ["Si", "2c", 0.25, 0.25, 0.878]], "relaxed_in": "r²SCAN", "starting_structure": "a guess, made by putting other elements into another crystal's structure, and relaxing or resizing it with learned potentials"}, "values": {"sites": {"Ca": {"Vzz_1e21_V_per_m2": 1.51, "asymmetry": 0.0, "isotope": "43Ca", "quadrupole_coupling_size_MHz": 1.49, "highest_NQR_line_MHz": 0.318}, "Ir1": {"Vzz_1e21_V_per_m2": 24.7, "asymmetry": 0.0, "Vzz_axis": "along c", "isotope": "191Ir", "quadrupole_coupling_size_MHz": 487, "highest_NQR_line_MHz": 244}, "Ir2": {"Vzz_1e21_V_per_m2": -18.8, "asymmetry": 0.0, "Vzz_axis": "along c (towards a neighbouring Si)", "isotope": "191Ir", "quadrupole_coupling_size_MHz": 371, "highest_NQR_line_MHz": 186}, "Zn": {"Vzz_1e21_V_per_m2": -0.76, "asymmetry": 0.0, "isotope": "67Zn", "quadrupole_coupling_size_MHz": 2.25, "highest_NQR_line_MHz": 0.676}, "Si": {"Vzz_1e21_V_per_m2": -2.7, "asymmetry": 0.0}}}, "ground_state": {"method": "r²SCAN", "program": "dft", "energy_above_hull_meV_per_atom": 0, "magnetic_order": "none"}, "notes_on_the_results": {"notes": ["By Löwdin's projections in the DFT code, Ir1's d orbitals hold 8.16 electrons, and dxy + dx²−y² − (dxz + dyz)/2 − dz² is −0.24, with z along the axis of Vzz; Ir2's d orbitals hold 8.52 electrons, and dxy + dx²−y² − (dxz + dyz)/2 − dz² is +0.17, with z along the axis of Vzz. These counts move charge from anions to cations, so they compare only between sites with like neighbours, and to about 0.03 electron. A positive imbalance makes Vzz more positive, but uneven p orbitals, which aren't counted, often outweigh it.", "The gradient at Ir1 and Ir2 is less sure than the known error says.", "At Ca, Zn and Si, a coarser mesh of k-points may change the gradient by up to a quarter, or by 0.04 × 10²¹ V/m² where it is small."]}, "run_times": {"this_property": ["r²SCAN single point with electric field gradients (10 atoms, 2,312 k-points): 58 s on 4 vCPUs (Intel Xeon).", "r²SCAN single point with electric field gradients on a coarser k-mesh as a check (10 atoms, 1,152 k-points): 32 s on 4 vCPUs (Intel Xeon).", "r²SCAN single point (10 atoms, 576 k-points): 29 s on 4 vCPUs (AMD EPYC).", "Together these used 7.9 vCPU-minutes."]}}